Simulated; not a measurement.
{"formula": "Cu", "space_group": "Fm-3m", "property": "phonon spectrum", "method": {"name": "harmonic phonons by finite displacements in r²SCAN", "program": "The DFT code for the forces and phonopy 4.13 for the interpolation, with our own scripts for the force constants and sums", "known_error": "In our tests on crystals that r²SCAN makes metals without moments, the entropy at 298 K was typically 2% from the measured one and at worst 13% too low (13 crystals), the highest optical frequency at Γ, without any longitudinal shift, typically 4% and at worst 14% (14), and the zone's boundary wasn't tested."}, "notes": ["The force constants are from frozen waves at 8 distinct wavevectors, on a superlattice that is at least 10 Å across.", "The electrons are smeared by 0.15 eV, which weakens any anomaly that comes from the Fermi surface.", "The sums over the modes are given whether or not the crystal survives to each temperature, and leave out anharmonicity, thermal expansion and the electrons' part.", "The k-points can move a metal's low modes far: in our tests a denser mesh raised one by half in one metal, and made a large imaginary one real in another.", "An instability that the Fermi surface causes between the calculated wavevectors could be missed, as could a weak one to a uniform strain.", "The Debye temperature is that of a Debye spectrum with the same mean frequency, and can lie far from the usual one, which rests on the sound waves.", "The dispersion's lines are in the reciprocal axes of the conventional cell, and run from Γ up to the wave that doubles the primitive cell. A point with * is interpolated, which is least sure for the lowest branches, and can make a real mode imaginary."], "caution": "The crystal's structure or ground state is in some doubt; see the notes after the results.", "structure": {"cell": {"a": 3.577}, "sites": [["Cu", "4a", 0, 0, 0]], "relaxed_in": "r²SCAN", "starting_structure": "a measured one from the Crystallography Open Database"}, "values": {"has_imaginary_modes": false, "highest_frequency_cm-1": 259, "frequencies_at_zone_boundary_cm-1": {"L": [119, 119, 259], "X": [179, 179, 254]}, "dispersion_cm-1": {"(ζ, 0, 0)": {"ζ = 0": [0, 0, 0], "ζ = 1/4*": [70, 70, 104], "ζ = 1/2": [129, 129, 189], "ζ = 3/4*": [166, 166, 239], "ζ = 1": [179, 179, 254]}, "(ζ, ζ, 0)": {"ζ = 0": [0, 0, 0], "ζ = 1/4*": [59, 98, 156], "ζ = 1/2": [119, 178, 225], "ζ = 3/4*": [161, 206, 233], "ζ = 1": [179, 179, 254]}, "(ζ, ζ, ζ)": {"ζ = 0": [0, 0, 0], "ζ = 1/8*": [44, 44, 107], "ζ = 1/4": [83, 83, 192], "ζ = 3/8*": [110, 110, 243], "ζ = 1/2": [119, 119, 259]}}, "density_of_states": {"bin_width_cm-1": 20, "percent_of_modes": [0, 0, 1, 2, 4, 8, 13, 15, 15, 10, 7, 17, 8]}, "mean_frequency_cm-1": 172, "debye_temperature_of_the_mean_frequency_K": 330, "widest_gap_cm-1": 0, "zero_point_energy_meV_per_atom": 32.0, "vibrational_free_energy_meV_per_atom": {"50 K": 32, "100 K": 29, "200 K": 12, "298 K": -16, "600 K": -144, "1000 K": -374}, "vibrational_entropy_J_per_K_mol_atoms": {"50 K": 2.1, "100 K": 9.4, "200 K": 22.5, "298 K": 31.6, "600 K": 48.5, "1000 K": 61.1}, "isochoric_heat_capacity_J_per_K_mol_atoms": {"50 K": 5.7, "100 K": 15.3, "200 K": 21.8, "298 K": 23.5, "600 K": 24.6, "1000 K": 24.8}, "isochoric_specific_heat_at_298_K_J_per_g_K": 0.369, "mean_on_site_force_constant_N_per_m": {"Cu": 120}, "rms_displacement_along_one_axis_at_298_K_Å": {"Cu": 0.079}, "rms_displacement_along_one_axis_at_0_K_Å": {"Cu": 0.042}}, "measured": ["The measured heat capacity is 24.45 J/(K·mol of atoms), at 300 K, from several sets of measurements (assessed by White and Collocott, Journal of Physical and Chemical Reference Data, 1984).", "The measured standard entropy is 33.2 J/(K·mol of atoms), at 298 K (quoted by the CRC Handbook of Chemistry and Physics, 2000).", "A measured heat capacity is at constant pressure, and so tends to lie above one at constant volume. It also includes any share of the spins and of the conduction electrons.", "A measured entropy includes any share of the spins and of the conduction electrons, and what expansion adds, which a value at a fixed volume leaves out.", "Measured: Debye temperature 340 K (fcc).", "Measured: Debye temperature 345 K (approximate).", "Measured: Debye temperature 343 K (low-temperature value).", "Measured: heat capacity 24.2 J/(mol K) (normal conditions).", "Measured: heat capacity 24.8 J/(mol K) (fcc, 293 K).", "Measured: heat capacity 24.5 J/(mol K) (solid).", "Measured: standard entropy 33.1 J/(mol K), or 33.1 J/(K·mol of atoms) (fcc, 298 K).", "Measured: standard entropy 33.15 J/(mol K) (298.15 K)."], "ground_state": {"method": "r²SCAN", "program": "dft", "energy_above_hull_meV_per_atom": 0, "magnetic_order": "none"}, "notes_on_the_results": {"notes": ["The zone's boundary is listed only where a wave doubles the cell. The softest mode there moves the atoms mostly across the wavevector.", "The spectrum has no gap wider than 6 cm⁻¹.", "The remaining notes are on the crystal's structure and ground state.", "Learned potentials relaxed some other structures of this formula and put them higher, and DFT didn't calculate them, so one may still be lower."]}, "run_times": {"this_property": ["r²SCAN single point, 3 runs (1 atom, 28×28×28 k-mesh): 3 to 4 s each on 4 vCPUs (AMD EPYC), summing to 11 s.", "r²SCAN single point, 7 runs: from 26 s (2 atoms, 10,976 k-points) to 71 s (4 atoms, 5,488 k-points) on 16 vCPUs, summing to 5.5 min.", "phonopy, phonon spectrum and thermal properties from given force constants (1 atom): 2 s on 4 vCPUs (AMD EPYC).", "phonopy, phonon density of states from given force constants (1 atom): 1 s on 4 vCPUs (AMD EPYC).", "phonopy, phonon dispersion from given force constants (1 atom): 2 s on 4 vCPUs (AMD EPYC).", "Together these used 88 vCPU-minutes."]}}